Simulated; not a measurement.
{"formula": "K2NaCdBr5", "space_group": "Cmc2_1", "property": "electric field gradients and quadrupole couplings", "method": {"name": "r²SCAN+rVV10", "program": "dft", "known_error": "In our tests on 74 crystals, 83 quadrupole couplings of various elements lay typically 10% from the measured ones, and within 25% four times in five, though small ones can be far off."}, "notes": ["The gradients are for atoms at rest. Vzz is the tensor's principal value of largest size. A coupling is the size of eQVzz/h, for the isotope's tabulated quadrupole moment Q (Stone, IAEA, INDC(NDS)-0833, 2021). A site's number counts its element's sites in the structure's order.", "The remaining notes are on the crystal's structure and ground state.", "The gap of a halide in r²SCAN+rVV10 is typically 25 to 35% too narrow, by our tests."], "structure": {"cell": {"a": 4.333, "b": 18.285, "c": 13.771}, "sites": [["K", "4a", 0, 0.1129, 0], ["K", "4a", 0, 0.1502, 0.3797], ["Na", "4a", 0, 0.2133, 0.6694], ["Cd", "4a", 0, 0.4724, 0.2442], ["Br", "4a", 0, 0.0498, 0.6367], ["Br", "4a", 0, 0.2839, 0.0304], ["Br", "4a", 0, 0.3268, 0.3128], ["Br", "4a", 0, 0.3759, 0.6905], ["Br", "4a", 0, 0.4859, 0.9244]], "relaxed_in": "r²SCAN+rVV10", "starting_structure": "a calculated one from the Alexandria database"}, "values": {"sites": {"K1": {"Vzz_1e21_V_per_m2": -1.34, "asymmetry": 0.19, "isotope": "39K", "quadrupole_coupling_size_MHz": 1.95, "highest_NQR_line_MHz": 0.982}, "K2": {"Vzz_1e21_V_per_m2": 0.69, "asymmetry": 0.03, "isotope": "39K", "quadrupole_coupling_size_MHz": 1.01, "highest_NQR_line_MHz": 0.504}, "Na": {"Vzz_1e21_V_per_m2": 0.43, "asymmetry": 0.77, "isotope": "23Na", "quadrupole_coupling_size_MHz": 1.07, "highest_NQR_line_MHz": 0.587}, "Cd": {"Vzz_1e21_V_per_m2": -4.85, "asymmetry": 0.05}, "Br1": {"Vzz_1e21_V_per_m2": -19.4, "asymmetry": 0.73, "Vzz_axis": "at 90° to its shortest bond (to Cd)", "isotope": "79Br", "quadrupole_coupling_size_MHz": 145, "highest_NQR_line_MHz": 78.8}, "Br2": {"Vzz_1e21_V_per_m2": -3.91, "asymmetry": 0.36, "Vzz_axis": "towards a neighbouring K", "isotope": "79Br", "quadrupole_coupling_size_MHz": 29.2, "highest_NQR_line_MHz": 14.9}, "Br3": {"Vzz_1e21_V_per_m2": 11.7, "asymmetry": 0.18, "Vzz_axis": "towards a neighbouring Cd", "isotope": "79Br", "quadrupole_coupling_size_MHz": 87.5, "highest_NQR_line_MHz": 44.0}, "Br4": {"Vzz_1e21_V_per_m2": 12.5, "asymmetry": 0.32, "Vzz_axis": "along its bonds to Cd and Na", "isotope": "79Br", "quadrupole_coupling_size_MHz": 93.7, "highest_NQR_line_MHz": 47.6}, "Br5": {"Vzz_1e21_V_per_m2": 20.6, "asymmetry": 0.17, "Vzz_axis": "towards a neighbouring Cd", "isotope": "79Br", "quadrupole_coupling_size_MHz": 154, "highest_NQR_line_MHz": 77.3}}}, "ground_state": {"method": "r²SCAN+rVV10", "program": "dft", "energy_above_hull_meV_per_atom": 26, "magnetic_order": "none"}, "notes_on_the_results": {"notes": ["By Löwdin's projections, Br1's p orbital along the axis of Vzz holds 1.95 electrons, and the two across it 1.83 each on average; Br4's p orbital along the axis of Vzz holds 1.86 electrons, and the two across it 1.94 each on average; Br5's p orbital along the axis of Vzz holds 1.79 electrons, and the two across it 1.94 each on average. These counts move charge from anions to cations, so they compare only between sites with like neighbours, and to about 0.03 electron. In our tests an imbalance of under 0.2 electron followed the gradient poorly."]}, "run_times": {"this_property": ["r²SCAN+rVV10 single point with electric field gradients (18 atoms, 80 k-points): 21 s on 16 vCPUs (Intel Xeon).", "r²SCAN+rVV10 single point (18 atoms, 80 k-points): 44 s on 16 vCPUs (Intel Xeon).", "Together these used 17 vCPU-minutes."]}}